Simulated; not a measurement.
{"formula": "Ca2IrZn2", "space_group": "Immm", "property": "Bader charges", "method": {"name": "r²SCAN, with Bader's analysis of the density", "program": "our DFT code", "known_error": "In our tests on over 100 crystals, our DFT code's and VASP's mean charges of an element differed by 0.01 e in the median, and by about 0.3 e at most, in perchlorates, where our DFT code's match a calculation with all the electrons."}, "notes": ["A Bader charge is not an oxidation state: in a salt it's usually smaller, and in an alloy it also counts how the atoms share the space.", "Our own script averages the atoms' charges, and gives any maximum of the density on a bond between two like atoms of a non-metal or metalloid to those atoms.", "Electrons between the atoms, as in an electride, count as an atom's unless the density has a maximum there.", "The values leave out spin–orbit coupling."], "caution": "The crystal's structure or ground state is in some doubt; see the notes after the results.", "values": {"mean_charges_e": {"Ca": 1.35, "Ir": -1.89, "Zn": -0.41}, "mean_basin_volumes_Å3": {"Ca": 14.8, "Ir": 34.7, "Zn": 20.9}}, "structure": {"cell": {"a": 4.385, "b": 5.292, "c": 9.132}, "sites": [["Ca", "4i", 0, 0, 0.3101], ["Ir", "2b", 0, 0.5, 0.5], ["Zn", "4g", 0, 0.2421, 0]], "relaxed_in": "r²SCAN", "starting_structure": "a calculated one from the Alexandria database"}, "ground_state": {"method": "r²SCAN", "program": "our DFT code", "energy_above_hull_meV_per_atom": 34, "magnetic_order": "none"}, "notes_on_the_results": {"notes": ["The remaining notes are on the crystal's structure and ground state.", "The crystal lies 34 meV per atom above another structure of this formula, one from our own calculations in space group Imm2."]}, "run_times": {"this_property": ["Our DFT code, r²SCAN single point with Bader charges (5 atoms, 864 k-points): 28 s on 4 vCPUs (Intel Xeon)."]}}